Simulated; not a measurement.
{"formula": "MgCr2O2(PO4)2", "space_group": "P-1", "property": "relaxed structure and formation energy", "method": {"name": "r²SCAN+U (U = 1 eV on Cr)", "program": "dft", "known_error": "On oxides and halides with a U in our tests, it missed measured formation enthalpies by 0.03 eV per atom and volumes by 1% on average. Its competing phases and elements may have used any of our builds. Put on one zero, their energies agreed within 0.13 meV per atom in nine of ten, but about one magnetic run in fifty ended in another state."}, "notes": ["A learned potential took the relaxation's first steps, and DFT finished it. No distortion of lower symmetry was looked for, except any that an order of spins or orbitals brings, so the crystal may be unstable against one.", "The hull is built from a list of measured and predicted phases of these elements, in the same method. Most of those were relaxed by a learned potential and then loosely by DFT, which in a few left the potential's cell as it was.", "The energies of the metals with a U, and of O₂, F₂ and Cl₂, each have a shift that is fitted to measured formation enthalpies.", "A label such as Cr1 counts that element's sites, in the structure's order.", "The formation energy is relative to hcp Mg, Cr's fitted energy, black P (measured enthalpies usually start from red P or else from white P, which lies higher) and O₂'s fitted energy.", "r²SCAN+U can choose the wrong magnetic order, or give one to a crystal that really has none."], "caution": "Some of these results are doubtful; see the notes after them.", "structure": {"cell": {"a": 5.043, "b": 5.288, "c": 6.925, "alpha": 109.5, "beta": 108.58, "gamma": 93.74}, "sites": [["Mg", "1a", 0, 0, 0], ["Cr", "1c", 0, 0.5, 0], ["Cr", "1g", 0, 0.5, 0.5], ["P", "2i", 0.3645, 0.1478, 0.73], ["O", "2i", 0.0451, 0.3895, 0.2303], ["O", "2i", 0.2399, 0.2345, 0.9166], ["O", "2i", 0.2435, 0.8516, 0.5844], ["O", "2i", 0.3172, 0.3491, 0.6123], ["O", "2i", 0.309, 0.8236, 0.1617]], "relaxed_in": "r²SCAN+U (U = 1 eV on Cr)", "before_relaxation": {"source": "a calculated one from the Materials Project", "space_group": "P-1", "cell": {"a": 5.125, "b": 5.37, "c": 7.062, "alpha": 109.43, "beta": 108.85, "gamma": 93.56}, "sites": [["Mg", "1a", 0, 0, 0], ["Cr", "1c", 0, 0.5, 0], ["Cr", "1g", 0, 0.5, 0.5], ["P", "2i", 0.3621, 0.1463, 0.7315], ["O", "2i", 0.0455, 0.3823, 0.2272], ["O", "2i", 0.2337, 0.2303, 0.9127], ["O", "2i", 0.2474, 0.8517, 0.5868], ["O", "2i", 0.3142, 0.3464, 0.6143], ["O", "2i", 0.3135, 0.8217, 0.1589]]}}, "values": {"formation_energy_eV_per_atom": -2.38, "energy_above_hull_meV_per_atom": 76, "band_gap_eV": 0.26, "gap_is_direct": false, "least_direct_gap_eV": 0.48, "density_g_per_cm3": 3.59, "volume_Å3_per_atom": 10.8, "magnetic_order": "ferromagnetic", "kind_of_order_is_decided_in_this_method": true, "net_moment_μB_per_formula_unit": 4.0, "dimensions_of_bonding": 3, "is_polar": false, "nearest_neighbours_Å": {"P–O": 1.51, "Cr–O": 1.83, "Mg–O": 2.02}, "neighbours": {"Mg": "6 O (2 at 2.02, 2 at 2.08 and 2 at 2.09 Å) [MgO₆ octahedron, angles 75 to 105°]", "Cr1 and Cr2": "6 O at 1.83 to 1.97 Å [CrO₆ octahedron, angles 83 to 97°]", "P": "4 O at 1.51 to 1.56 Å", "O1": "2 Cr at 1.83 and 1.86 Å (140° apart) and 1 Mg at 2.09 Å", "O2 and O5": "1 P at 1.55 to 1.56 Å, 1 Cr at 1.97 Å and 1 Mg at 2.02 to 2.08 Å", "O3 and O4": "1 P at 1.51 to 1.53 Å and 1 Cr at 1.89 to 1.96 Å (P–O–Cr 134 to 152°)"}, "shortest_distances_of_other_pairs_Å": {"Mg–Cr": 2.64, "Cr–Cr": 3.46}, "lowest_mixture_of_other_formulas": [{"formula": "CrPO4", "space_group": "Imma", "share_of_atoms": 0.4, "formation_energy_eV_per_atom": -2.47, "structure_is_from": "the Materials Project"}, {"formula": "Mg2P2O7", "space_group": "P2_1/c", "share_of_atoms": 0.367, "formation_energy_eV_per_atom": -2.866, "structure_is_from": "the Materials Project"}, {"formula": "Cr5O12", "space_group": "Pbcn", "share_of_atoms": 0.227, "formation_energy_eV_per_atom": -1.84, "structure_is_from": "the Materials Project"}, {"formula": "O2", "share_of_atoms": 0.007}], "energy_above_that_mixture_meV_per_atom": 76}, "notes_on_the_results": {"notes": ["Through its 6 O, Mg shares faces with 2 Cr, and corners with 2 Cr and 4 P. Through its 6 O, Cr1 shares faces with 2 Mg, and corners with 2 Cr (Cr–O–Cr 140°) and 4 P. Through its 6 O, Cr2 shares corners with 2 Mg, 2 Cr (Cr–O–Cr 140°) and 4 P. Through its 4 O, P shares corners with 2 Mg and 4 Cr.", "Another structure of this formula, one from the Materials Project in space group P1, lies 40 meV per atom below the crystal. That structure has a formation energy of −2.420 eV per atom and 11.0 Å³ per atom, and is listed with 15 atoms in its primitive cell. On its own mesh of k-points, that structure's gap is 0.4 eV in r²SCAN+U (a full calculation may find another magnetic order, and a gap that differs by about 1 eV).", "Occupations of the d shells' natural orbitals, out of 1 for each spin, with U = 1 eV on Cr: Cr1, majority 0.98, 0.96, 0.60, 0.40, 0.32 and minority 0.31, 0.26, 0.16, 0.13, 0.10; Cr2, majority 0.97, 0.91, 0.45, 0.40, 0.32 and minority 0.32, 0.28, 0.19, 0.14, 0.13.", "The electrons with a U may settle in several states, and this is the lowest that a search found in this cell.", "The band gap is indirect, from a point near k = (0.13, 0, −0.46) to the zone-boundary point k = (0.5, 0, 0). Both edges of the gap belong to the majority spin. The least direct gap within one spin lies at the zone-boundary point k = (0.5, −0.5, 0). Here k is in the reciprocal axes of the conventional cell.", "In our tests on oxides of tetravalent or pentavalent Cr, so narrow a gap in r²SCAN with a U was typically a quarter of HSE06's. So it may be several times too narrow, though the only one that we could set against measurement was too wide."]}, "run_times": {"relaxation_and_ground_state": ["The learned potential PET-OMat, first guess at the structure, which DFT may not use (15 atoms): 10 s on 4 vCPUs (AMD EPYC).", "r²SCAN+U single point, 32 runs (spin-polarised): from 9 s (15 atoms, 72 k-points) to 96 s (30 atoms, 100 k-points, light settings) on 16 vCPUs, summing to 13 min.", "r²SCAN+U single point, 8 runs (15 atoms, light settings): from 11 s (36 k-points, spin-polarised) to 43 s (120 k-points) on 4 vCPUs (Intel Xeon), summing to 2.4 min.", "r²SCAN+U search for the lowest filling of the orbitals, 2 runs (15 atoms, 18 k-points, spin-polarised, light settings): 21 to 47 s each on 4 vCPUs (Intel Xeon).", "r²SCAN+U relaxation (15 atoms, 120 k-points, spin-polarised, 9 steps): 20 s on 16 vCPUs (AMD EPYC).", "r²SCAN+U single point with band energies, 2 runs (15 atoms, 288 k-points, spin-polarised): 17 s (bands at 127 k-points) and 24 s (bands at 427 k-points) on 16 vCPUs (AMD EPYC).", "Together these used 4.1 vCPU-hours."]}}